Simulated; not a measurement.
{"formula": "CsLiPu2Se4", "space_group": "Cmcm", "property": "effective masses", "method": {"name": "r²SCAN+rVV10 without spin–orbit coupling or phonons, as the bare bands' conductivity masses, averaged over each edge's carriers at 300 K", "program": "The DFT code and BoltzTraP2 26.3.1"}, "notes": ["A carrier's mass is the harmonic mean over directions.", "The distance to the next band is the least at one k-point, among the states within 0.1 eV of the edge.", "The moments are held in their order, which a real crystal may have lost at 300 K. Another order, even of nearly the same energy, can halve or double a heavy mass.", "Values are capped at 50 mₑ. A heavier mass is only rough, and the interpolation's noise can make it far too light.", "In reality an actinide's 5f bands are much changed by spin–orbit coupling and by correlation, which are left out, so the figures for any edge that is made of them are only a rough guide.", "The remaining notes are on the crystal's structure and ground state.", "A partly filled 5f shell has several states in r²SCAN, and a calculation can end in one that is up to 0.1 eV per atom above the lowest, with another gap and another ranking of the magnetic orders.", "r²SCAN puts the filled 5f levels of plutonium too high and the empty ones too low, so the real gap may be much wider than r²SCAN's.", "r²SCAN+rVV10 can choose the wrong magnetic order, or give one to a crystal that really has none."], "caution": "Some of these results are doubtful; see the notes after them.", "values": {"electron_mass_mₑ": 13, "electron_masses_by_direction_mₑ": {"along a": 5.3, "along c": 29, "along b": "over 50"}, "electron_density_of_states_mass_mₑ": 10, "effective_density_of_conduction_states_at_300_K_per_cm3": 8.2e+20, "distance_to_the_next_conduction_band_of_its_spin_eV": 0.0, "hole_mass_mₑ": 5.4, "hole_masses_by_direction_mₑ": {"along a": 2.5, "along c": 7.3, "along b": "over 50"}, "hole_density_of_states_mass_mₑ": 4.3, "effective_density_of_valence_states_at_300_K_per_cm3": 2.2e+20, "distance_to_the_next_valence_band_of_its_spin_eV": 0.0}, "structure": {"cell": {"a": 4.294, "b": 14.637, "c": 14.744}, "sites": [["Cs", "4c", 0, 0.1082, 0.25], ["Li", "4c", 0, 0.8312, 0.25], ["Pu", "8f", 0, 0.3683, 0.0586], ["Se", "4a", 0, 0, 0], ["Se", "4c", 0, 0.4185, 0.25], ["Se", "8f", 0, 0.2569, 0.6051]], "relaxed_in": "r²SCAN+rVV10", "starting_structure": "a calculated one from the Alexandria database"}, "ground_state": {"method": "r²SCAN+rVV10", "program": "dft", "energy_above_hull_meV_per_atom": 0, "magnetic_order": "antiferromagnetic", "kind_of_order_is_decided_in_this_method": false}, "notes_on_the_results": {"notes": ["Electrons: 5.30 mₑ along a, 28.6 along c and 150 along b, with a harmonic mean of 13.0. Their density-of-states mass, with all bands and valleys, is 10.2 mₑ. Two bands of one spin meet at the edge, to within 5 meV.", "Holes: 2.46 mₑ along a, 7.26 along c and 120 along b, with a harmonic mean of 5.44. Their density-of-states mass, with all bands and valleys, is 4.31 mₑ. At the edge's own wavevector, the next band of its spin lies 0.06 eV lower. Among the states within 0.1 eV of the edge, that vertical distance falls to zero.", "The gap of these bands, 0.72 eV, is well under HSE06's, 1.81, so their edges may be other states than the real ones, or have other shapes.", "The magnetic cell is twice as large as the crystal's primitive cell. That folds the bands, so the next band can be the same one, brought from another wavevector.", "The remaining notes are on the crystal's structure and ground state.", "The ground state's moments on plutonium are the spins alone, without the orbital moments that spin–orbit coupling brings. The real moments on plutonium, and their order, may be quite different, or they may vanish.", "The magnetic order is undecided, since the lowest states are too close to rank with confidence.", "The gap depends on the order: in r²SCAN+rVV10 and on the same k-points, another state, with a net moment of 10.0 μB per formula unit, has a gap that is 0.47 eV narrower.", "The ground state's band edges weren't searched for again with spin–orbit coupling, so its gap with that may be too wide."], "on_the_method": {"known_error": "We have no test on magnets or on bands as narrow as its electrons' and holes', whose masses depend strongly on the functional, and whose real carriers often hop as small polarons."}}, "run_times": {"this_property": ["r²SCAN+rVV10 single point with band energies, 8 runs (32 atoms, 40 k-points, spin-polarised): from 3.4 min (bands at 20 k-points) to 20 min (bands at 160 k-points) on 16 vCPUs (Intel Xeon), summing to 87 min.", "BoltzTraP2, band interpolation and Boltzmann transport (32 atoms, 42 bands, 149 irreducible k-points): 5 s on 4 vCPUs (AMD EPYC).", "Together these used 23 vCPU-hours."]}}